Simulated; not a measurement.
{"formula": "Sr2Mn3O8", "space_group": "C2/m", "property": "band gap and magnetic moments under pressure", "method": {"name": "r²SCAN+U (U = 1.7 eV on Mn), from cells of slightly less and more volume with the shape and atoms relaxed, at 0 K", "program": "dft", "known_error": "In our tests of r²SCAN on nine mostly stiff crystals without moments, the gap's dE/d ln V was on average 1.0 eV from the measured one and its dE/dP 7 meV per GPa, though a soft crystal's error per GPa can be many times that, and those tests say nothing of a magnet's slopes."}, "notes": ["The remaining notes are on the crystal's structure and ground state.", "In our tests on oxides, the gap in r²SCAN with a U missed measured ones by 0.5 eV on average, and was about as often too wide as too narrow.", "r²SCAN+U can choose the wrong magnetic order, or give one to a crystal that really has none."], "structure": {"cell": {"a": 11.607, "b": 5.912, "c": 5.023, "beta": 109.32}, "sites": [["Sr", "4i", 0.2769, 0, 0.8282], ["Mn", "2a", 0, 0, 0], ["Mn", "4h", 0, 0.2578, 0.5], ["O", "4i", 0.0915, 0, 0.3971], ["O", "4i", 0.4006, 0, 0.5274], ["O", "8j", 0.0928, 0.2198, 0.8845]], "relaxed_in": "r²SCAN+U (U = 1.7 eV on Mn)", "starting_structure": "a calculated one from the Alexandria database"}, "values": {"gap_slope_with_pressure_meV_per_GPa": 21.5, "gap_slope_with_log_volume_eV": -2.87, "least_direct_gap_slope_with_log_volume_eV": -2.89, "log_moment_slope_with_log_volume": 0.42, "hydrostatic_bulk_modulus_GPa": 133}, "ground_state": {"method": "r²SCAN+U", "program": "dft", "energy_above_hull_meV_per_atom": 17, "band_gap_eV": 2.02, "magnetic_order": "antiferromagnetic"}, "notes_on_the_results": {"notes": ["With 2% less and more volume (steps of 0.02 in ln V), and the shape and atoms relaxed, in the same magnetic order, the pressure changes by +2.78 and −2.54 GPa, which is a bulk modulus of 133 GPa. Each 1% of volume changes a by 0.42%, b by 0.35% and c by 0.26%, and the angles too.", "The r²SCAN+U gap changes by +57 meV when squeezed and by −58 meV when stretched, so dE/d ln V is −2.87 eV and dE/dP is 21.5 meV per GPa.", "The least direct gap changes by +57 meV when squeezed and by −59 meV when stretched, so its dE/d ln V is −2.89 eV and its dE/dP is 21.8 meV per GPa.", "The integral of the spin density's size, which is 0.76 μB per atom, changes by −0.82% when squeezed and by +0.86% when stretched, so d ln m/d ln V is 0.42."]}, "run_times": {"this_property": ["r²SCAN+U relaxation in a fixed cell, 9 runs (26 atoms, 140 k-points, spin-polarised): from 39 s (1 step) to 83 s (3 steps) on 16 vCPUs (AMD EPYC), summing to 10 min.", "r²SCAN+U single point with band energies, 3 runs (26 atoms, 140 k-points, spin-polarised): from 42 s to 51 s (both of those: bands at 60 k-points) on 16 vCPUs (AMD EPYC), summing to 2.4 min.", "Together these used 3.3 vCPU-hours."]}}